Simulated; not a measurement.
{"formula": "YAg(CO3)2", "space_group": "C2/c", "property": "large polarons", "method": {"name": "r²SCAN, by Fröhlich's model and Feynman's solution of it, from the band masses, the Born charges and the vibrations at Γ", "program": "dft", "known_error": "In our tests on six simple semiconductors and halides, the electrons' coupling lay within 20% of the value that follows from measurements in five (listed by Devreese, arXiv:cond-mat/0004497) and was half of it in CuCl (whose measured phonon we took from memory), and holes, edges of d or f bands and compounds of Pb, Bi or Po weren't tested."}, "notes": ["Masses are in electron masses, at the polar phonons' energy from each band edge, and α is the Fröhlich coupling. The model leaves out short-range forces, which can trap a carrier whatever its α.", "Here k is in the reciprocal vectors of the cell that is given.", "The remaining notes are on the crystal's structure and ground state.", "r²SCAN puts Cu's and Ag's filled d levels too high, so such a compound's gap is typically 0.8 to 1.5 eV too narrow, and can close."], "caution": "Some of these results are doubtful; see the notes after them.", "values": {"electron_frohlich_coupling": 3.27, "electron_polaron_binding_meV": 174, "electron_polaron_mass_m_e": 1.7, "hole_frohlich_coupling": 13.6, "hole_polaron_binding_meV": null, "hole_polaron_mass_m_e": null, "mean_longitudinal_polar_phonon_meV": 51}, "structure": {"cell": {"a": 9.583, "b": 8.234, "c": 7.195, "beta": 119.97}, "sites": [["Ag", "4e", 0, 0.0704, 0.25], ["Y", "4e", 0, 0.5873, 0.25], ["C", "8f", 0.239, 0.3642, 0.2792], ["O", "8f", 0.0932, 0.3753, 0.1169], ["O", "8f", 0.1537, 0.2151, 0.7327], ["O", "8f", 0.2364, 0.0565, 0.5526]], "relaxed_in": "r²SCAN", "starting_structure": "a calculated one from the Alexandria database"}, "ground_state": {"method": "r²SCAN", "program": "dft", "energy_above_hull_meV_per_atom": 9, "magnetic_order": "none"}, "notes_on_the_results": {"notes": ["ε∞ is 3.12 and ε₀ is 8.40, and 1/ε∞ − 1/ε₀, as a mean over directions, is 0.202. The longitudinal polar modes that screen most lie between 19 and 198 meV. One mean stands for them only roughly.", "Electrons, at Γ: the conductivity mass is 0.82, and α uses ⟨√m⟩² = 0.83. Summed over the polar modes, α is 3.27, and with a mean phonon of 51 meV the length √(ħ/2mω) is 9.5 Å. The polaron is bound by 174 meV, and its mass is 1.7.", "Holes, at a point near k = (0.1, 0, 0.17): the conductivity mass is 11, and α uses ⟨√m⟩² = 14. Summed over the polar modes, α is 13.60, and with a mean phonon of 51 meV the length √(ħ/2mω) is 2.3 Å. The polaron is bound by 1140 meV, and its mass is 12000. With the band's anisotropy, the coupling is taken to add to the polaron's mass as α = 15.94 would in a round band. By direction and band, the masses run from about 4.7 to 27 or more, so one mass stands for them only roughly. The polaron's binding and mass count as no value, since so strongly coupled a carrier may well trap itself and hop, which a large polaron's model doesn't describe."]}, "run_times": {"this_property": ["r²SCAN DFPT Γ-point phonons, permittivity and Born charges with their ground state (20 atoms, 36 k-points, further k-points of its own for the field's response): 64 s on 16 vCPUs (Intel Xeon).", "r²SCAN single point with band energies, 2 runs (20 atoms, 36 k-points): 13 s (bands at 105 k-points) and 24 s (bands at 197 k-points) on 16 vCPUs (Intel Xeon).", "r²SCAN single point with band energies, 3 runs (20 atoms, 36 k-points): from 15 s (bands at 1 k-point) to 18 s (bands at 15 k-points) on 4 vCPUs (Intel Xeon), summing to 50 s.", "Together these used 30 vCPU-minutes."]}}